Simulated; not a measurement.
{"formula": "RuIr3O8", "space_group": "Immm", "property": "magnetic moments under pressure", "method": {"name": "r²SCAN, from cells of slightly less and more volume with the shape and atoms relaxed, at 0 K", "program": "dft", "known_error": "In our tests of r²SCAN on three strongly magnetic metals, the net moment's fall with pressure was within 12% of the measured one in two of them, but three times too small in YFe₂, and in 29 crystals whose d ln m/d ln V was 1 or more, another meta-GGA found no magnetic order in half, and typically differed by a factor of two in the rest."}, "notes": ["The values leave out spin–orbit coupling.", "The remaining notes are on the crystal's structure and ground state.", "Without a U, r²SCAN can turn an insulating oxide or halide with moments into a metal.", "The magnetic orders were compared without spin–orbit coupling, which is strong on Ru, and can change which is lowest.", "r²SCAN can give a metal moments that are too large, or that the real one lacks, and can choose the wrong order."], "structure": {"cell": {"a": 6.301, "b": 6.342, "c": 6.346}, "sites": [["Ru", "2a", 0, 0, 0], ["Ir", "2b", 0, 0.5, 0.5], ["Ir", "4f", 0.2509, 0.5, 0], ["O", "4i", 0, 0, 0.3077], ["O", "4j", 0.5, 0, 0.3081], ["O", "8n", 0.2493, 0.1918, 0]], "relaxed_in": "r²SCAN", "starting_structure": "an ordered model of a disordered alloy, made by putting other elements into a structure from the Materials Project or the Crystallography Open Database and relaxing it with the learned potential PET-OMat"}, "values": {"log_moment_slope_with_log_volume": 8.1, "hydrostatic_bulk_modulus_GPa": 283}, "ground_state": {"method": "r²SCAN", "program": "dft", "energy_above_hull_meV_per_atom": 0, "magnetic_order": "ferromagnetic"}, "notes_on_the_results": {"notes": ["With 2% less and more volume (steps of 0.02 in ln V), and the shape and atoms relaxed, in the same magnetic order, the pressure changes by +5.93 and −5.38 GPa, which is a bulk modulus of 283 GPa. Each 1% of volume changes a by 0.18%, b by 0.40% and c by 0.42%.", "The integral of the spin density's size, which is 0.10 μB per atom, changes by −16.28% when squeezed and by +16.14% when stretched, so d ln m/d ln V is 8.10. The net moment changes by −0.037 and +0.045 μB per formula unit."]}, "run_times": {"this_property": ["r²SCAN relaxation in a fixed cell, 7 runs (12 atoms, 9×9×9 k-mesh, spin-polarised): from 23 s (3 steps) to 34 s (4 steps) on 16 vCPUs (AMD EPYC), summing to 3.3 min."]}}